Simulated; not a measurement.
{"material": "amorphous Zr₆₂Nb₂₂P₁₀Si₆", "nominal_atomic_percent": {"Nb": 22.0, "P": 10.0, "Si": 6.0, "Zr": 62.0}, "how_its_cells_were_made": "The learned potential PET-MAD-S 1.6 cooled 6 melts of about 100 atoms (starting temperature 2400 to 2800 K) at 26 to 31 K/ps, with its pressure corrected to DFT's, to 45% of their starting temperature, and then to 300 K in a few ps. VASP, in r²SCAN at one k-point, without spin, then relaxed each glass's atoms and volume at 0 K. So fast a quench leaves more disorder than a real glass has, and the composition may really crystallise or unmix.", "cell": "Number 5 of 6. One cell's values scatter about the glass's.", "atoms_in_the_cell": {"Nb": 22, "P": 10, "Si": 6, "Zr": 62}, "structure": {"method": "A learned potential's quench, relaxed in r²SCAN by VASP.", "cubic_cell_side_angstrom": 12.695, "positions_angstrom": {"Nb": [[1.62, 8.42, 4.92], [9.76, 8.55, 8.83], [4.19, 12.69, 11.77], [2.24, 8.14, 10.1], [8.36, 2.09, 5.05], [8.3, 1.69, 1.34], [7.28, 6.55, 7.3], [10.73, 7.55, 11.38], [12.67, 7.12, 9.26], [12.39, 4.5, 8.11], [9.98, 11.6, 4.24], [3.25, 5.85, 12.07], [2.53, 11.36, 10.11], [5.84, 6.06, 12.38], [9.34, 8.36, 1.69], [1.7, 3.53, 6.79], [1.03, 2.58, 4.05], [4.44, 4.27, 1.74], [12.01, 8.13, 6.63], [2.01, 12.35, 3.52], [8.11, 3.61, 11.33], [6.13, 7.6, 5.18]], "P": [[4.13, 9.61, 9.16], [0.97, 7.11, 2.79], [11.33, 10.46, 7.77], [11.81, 3.84, 2.94], [12.49, 1.94, 7.85], [12.39, 0.55, 4.7], [8.43, 1.31, 7.62], [1.42, 9.74, 12.01], [8.92, 4.6, 5.72], [6.41, 8.37, 11.16]], "Si": [[0.54, 4.45, 12.2], [3.59, 11.44, 1.56], [2.89, 10.77, 5.55], [7.71, 0.02, 3.44], [5.85, 10.13, 5.79], [7.11, 4.08, 1.19]], "Zr": [[5.69, 2.01, 6.83], [12.69, 10.76, 5.41], [4.79, 6.97, 9.55], [6.37, 4.6, 5.08], [7.92, 6.47, 10.01], [12.65, 5.64, 4.83], [9.1, 11.6, 9.02], [11.62, 9.78, 0.49], [1.75, 0.5, 6.58], [12.17, 9.71, 10.26], [4.38, 9.5, 3.44], [6.85, 9.28, 8.44], [3.49, 1.48, 1.92], [9.32, 9.59, 6.19], [8.83, 9.58, 11.47], [2.12, 4.88, 9.75], [4.89, 12.41, 4.41], [4.6, 11.78, 7.72], [2.89, 2.83, 12.07], [10.21, 6.07, 7.48], [1.6, 4.68, 1.99], [7.56, 9.91, 3.68], [9.17, 4.3, 3.08], [8.03, 3.86, 8.1], [12.51, 12.38, 9.16], [6.2, 11.99, 1.28], [10.68, 0.22, 6.68], [6.64, 8.88, 1.03], [3.31, 5.88, 4.51], [4.58, 5.02, 7.22], [0.46, 2.07, 1.2], [6.19, 2.38, 3.19], [1.55, 9.63, 2.07], [10.26, 2.08, 9.44], [6.51, 6.32, 2.62], [4.09, 8.38, 6.79], [12.2, 11.94, 2.33], [1.41, 12.28, 12.55], [8.7, 6.06, 0.23], [3.64, 2.69, 4.81], [10.48, 1.51, 3.12], [3.33, 1.68, 9.15], [11.41, 6.15, 1.56], [10.92, 4.99, 10.58], [6.58, 1.27, 9.54], [6.03, 11.04, 10.75], [8.95, 6.97, 4.45], [0.41, 2.27, 10.55], [0.86, 7.25, 12.55], [5.44, 4.09, 10.1], [11.1, 0.21, 12.03], [3.97, 9.21, 12.29], [9.16, 11.36, 1.44], [11.2, 3.12, 5.76], [11.43, 8.69, 3.62], [8.23, 0.43, 11.63], [5.8, 2.17, 12.55], [10.58, 3.22, 0.24], [3.57, 7.11, 1.86], [1.56, 9.92, 7.85], [1.88, 6.6, 7.26], [7.51, 12.1, 6.18]]}}, "density": {"method": "The volume that VASP's r²SCAN gave after the learned potential's quench.", "known_error": "Against 31 measured amorphous metals it was 3% high on average, and its root-mean-square error in a change was 9%.", "g_per_cm3": 6.64}, "resistivity": {"method": "Calculated by the Kubo–Greenwood formula, in r²SCAN without spin, by our plane-wave PAW DFT code, at 500 eV on a shifted 3×3×3 mesh. The formula's delta function is broadened to a half-width of 0.1 eV at 1/e of its height. The conductivity is averaged over the axes. The structure is VASP's relaxed one, with no thermal motion, so the temperature enters only by the Fermi function. Spin–orbit coupling, localisation beyond the cell, and a real sample's impurities, voids and surfaces are left out.", "known_error": "It narrowly missed our bar on 93 measured amorphous metals with under 40% of Mn, Fe and Co. It was about 10% low on average, and the root-mean-square error of the logarithm was 26% (32% among films), against 53% for one constant. By a split made afterwards, the 71 that are based on transition metals give 21% against 28%, with 83% of clearly different pairs in the right order, where our bar is 85%. All ten that measure over 300 µΩ cm came out at 0.4 to 0.7 of that. Only one of the 93 held nitrogen, and none was a boride or phosphide of an early transition metal.", "at_300_k_microohm_cm": 153.0, "at_other_broadenings_microohm_cm": {"0.05 eV": 159.0, "0.2 eV": 150.0, "0.4 eV": 147.0}, "notes_on_the_results": {"cautions": ["Among the checked alloys that were calculated at 100 to 200 µΩ cm, one constant did as well as this method (22%), so a small difference from another such alloy may not be real."]}}, "density_of_states": {"method": "Our sums over the same levels, in r²SCAN without spin, by our plane-wave PAW DFT code, each broadened by exp(−x²/s²) with s = 0.15 eV, and counting both spins.", "known_error": "It wasn't checked against measurements. A measured Sommerfeld coefficient is larger than the bare one, by the electrons' coupling to vibrations and spins.", "at_the_fermi_level_per_ev_and_atom": 0.92}, "run_times": ["r²SCAN ground state and Kubo–Greenwood sums in our DFT code (100 atoms): 297 s on 16 vCPUs (AMD EPYC)."]}